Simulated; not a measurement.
{"film": "amorphous In–Ga–Zn oxide (In:Ga:Zn = 1:3:6)", "defect": "an oxygen vacancy", "method": "Plane-wave PAW DFT in VASP 6.6.1, with the potentials In_d, Ga_d_GW, Zn, O and H, at 450 eV, in a periodic amorphous cell of about 72 metal atoms, made self-consistent at the one k-point (¼, ¼, ¼). Each run begins with a rough one in PBEsol, which in a charged cell gives a BRMIX warning, as it starts from neutral atoms. Every run is a single point at a structure that r²SCAN relaxed in our DFT code, in a cell that a learned potential had quenched. A defect's structure is a minimum from a search about one site. It needn't be the lowest there, nor its charge the stable one. The cell has one defect for about 100 O, and a uniform background cancels any charge. Its O are matched to the perfect film's by the least movement, which also names any vacant site, and a distance from the defect is from the nearest of that site and its H. The O K edge is the absorption of X-rays by one O's 1s electron, in the dipole approximation, as the mean of three polarisations. The cell is made self-consistent, without spin, with a whole 1s electron or half of one taken from that O and from the cell, in the meta-GGA r²SCAN or LAK. With that density held, the empty levels are found at four special k-points. A line's energy is its level, plus the cost in total energy of the whole hole in the same functional, plus one constant for each method, which puts crystalline ZnO's highest peak at 537.6 eV, the median of seven published spectra, which span 1.1 eV. Lines are Gaussians, 1 eV wide at half height, and there are no vibrations or excitations of a second electron. Everything is for 528 to 548 eV. The edge is where the cross-section first reaches 0.25 Mb, the mean energy is weighted by it, and a peak is a maximum that stands out by 3% of the highest. An initial-state shift is the depth of r²SCAN's 1s level with no hole, less the mean in the perfect cell. For that, the levels of the half of the atoms that lie furthest from the defect are aligned with the perfect cell's. The O is the hydroxyl's, or at a vacancy the one within 4 Å whose level the vacancy changes most, up or down. It's compared with the O at the same site of the perfect film. A film's spectrum would be the mean over all its O. In, Ga and Zn count as bonded to O within 2.65, 2.35 and 2.5 Å, and to H within 2.45, 2.2 and 2.25, and H to O within 1.3.", "film's_making": "The film is modelled by 8 cubic, periodic and stoichiometric cells of 154 atoms, with no surface and no hydrogen of their own. A learned potential cooled each from a melt, at 10 K/ps from 1,900 to 700 K, at no pressure. r²SCAN relaxed the cells to zero pressure, though a cube keeps a shear stress of about 1 GPa, and aged them: it put a vacancy (neutral, and +2) or a proton at each O, or a hydride beside each metal atom, relaxed, undid that and relaxed again, and kept any form that was over 0.04 eV lower with no O–O or metal–metal bond. A wider search can still find lower ones. A sputtered or ALD film isn't made so, and its structure may differ.", "known_errors": "At three sites in r²SCAN with a whole hole, a 3×3×3 mesh in place of the four k-points changed the cross-section by 1% on average, and moved the edge and peaks by at most 0.1 eV, though a faint peak can come or go. No larger cell was tried, and no second code has repeated a spectrum.", "lab_check": "Six measured peaks of crystalline β-Ga₂O₃, In₂O₃ and Mg(OH)₂ were compared with our nearest ones. On the scale that we had fixed beforehand, from the highest peaks of ZnO and MgO, r²SCAN's with a whole hole were 1.0 eV off on average, or 30% of the peaks' spacing, which misses our bar of 15%. That matched different peaks of MgO, so after seeing the spectra we set the scale here on ZnO alone. On it the miss is 0.5 eV (15%) with a whole hole in either functional, which is no fresh test. Half a hole does as well on the oxides, but gives no separate first peak in the hydroxide. The heights weren't checked, and we found no measured spectrum of a film like these or of a defect.", "series": "O K edges: oxygen vacancies in amorphous In–Ga–Zn oxide (In:Ga:Zn = 1:3:6)", "cell": {"name": "cell 1, site 99", "atoms_with_no_defect": "In7 Ga21 Zn42 O84", "side_Å": 12.53, "film's_density_g/cm³": 5.44}, "charge": "0", "metals_about_the_vacant_site_in_the_perfect_film": "Zn4", "atoms_within_4_Å_of_the_defect_or_described_below,_by_their_numbers_in_this_cell,_xyz_in_Å": "the vacant site: 0.00 0.00 0.00; Zn 40: -1.49 -0.55 0.23; Zn 55: 0.05 0.92 -1.39; Zn 52: 0.85 -1.51 -0.48; Zn 43: 1.20 0.33 1.39; O 96: 2.60 -0.66 -0.04; Zn 65: -1.08 2.18 1.25; O 116: -2.54 1.01 0.86; O 128: -1.36 2.24 -1.33; O 101: -1.98 -1.88 -1.18; O 149: -0.32 1.09 2.77; O 119: 1.92 1.22 -2.00; O 80: -1.83 -1.52 1.90; O 112: 1.58 -1.34 2.38; O 126: 0.13 -3.18 0.40; O 130: 0.91 -2.11 -2.33; O 70: -0.20 0.18 -3.32; Zn 62: -1.06 -1.51 -2.84; O 77: 2.10 1.88 2.14; In 0: -0.03 -2.67 2.45; Zn 30: -3.20 1.64 -0.91; Zn 45: 3.59 0.75 -0.96; Zn 60: 1.68 -0.62 -3.40; In 1: -1.85 -0.14 3.53", "O": "atom 96", "is": "the most changed O within 4 Å", "neighbours_(and_how_many_O_each_metal_has)": "Ga at 1.86 Å (4 O), Zn at 1.95 Å (4 O), Zn at 2.00 Å (3 O), Zn at 2.24 Å (4 O)", "from_the_defect_Å": 2.69, "in_the_perfect_film": "Ga at 1.84 Å (4 O), Zn at 1.93 Å (4 O), Zn at 1.97 Å (4 O), Zn at 2.39 Å (5 O)", "moved_from_there_Å": 0.13, "initial-state_shift_in_r²SCAN_eV": 0.04, "of_which_the_change_from_the_perfect_film_eV": 0.24, "absorption_in_the_perfect_film": {"cross-section_in_Mb_at_every_0.5_eV_from_528_eV": {"r²SCAN, whole hole": "0.00 0.00 0.00 0.00 0.00 0.00 0.02 0.05 0.12 0.23 0.42 0.69 1.01 1.23 1.24 1.07 0.92 0.82 0.78 0.79 0.82 0.76 0.59 0.50 0.51 0.52 0.48 0.46 0.48 0.48 0.44 0.38 0.33 0.29 0.29 0.28 0.26 0.26 0.31 0.36 0.39", "r²SCAN, half a hole": "0.00 0.00 0.00 0.00 0.00 0.02 0.04 0.09 0.15 0.24 0.37 0.54 0.78 1.03 1.17 1.18 1.12 1.01 0.96 1.04 1.09 0.94 0.74 0.68 0.69 0.67 0.63 0.63 0.64 0.61 0.53 0.45 0.40 0.37 0.35 0.32 0.30 0.32 0.37 0.39 0.43", "LAK, whole hole": "0.00 0.00 0.00 0.00 0.00 0.00 0.02 0.06 0.14 0.27 0.47 0.75 1.05 1.19 1.16 1.01 0.87 0.79 0.75 0.75 0.77 0.71 0.55 0.47 0.49 0.51 0.46 0.45 0.48 0.47 0.42 0.37 0.32 0.28 0.28 0.27 0.26 0.26 0.31 0.36 0.38"}, "peaks_in_eV_(and_Mb)": {"r²SCAN, whole hole": "534.7 (1.26), 538.0 (0.82)", "r²SCAN, half a hole": "535.3 (1.18), 537.9 (1.10)", "LAK, whole hole": "534.6 (1.20), 540.4 (0.51), 542.2 (0.48)"}, "edge_eV": {"r²SCAN, whole hole": 532.55, "r²SCAN, half a hole": 532.53, "LAK, whole hole": 532.45}, "mean_energy_eV": {"r²SCAN, whole hole": 538.51, "r²SCAN, half a hole": 538.85, "LAK, whole hole": 538.46}}, "absorption_with_the_defect": {"cross-section_in_Mb_at_every_0.5_eV_from_528_eV": {"r²SCAN, whole hole": "0.00 0.00 0.00 0.00 0.00 0.01 0.03 0.09 0.20 0.34 0.44 0.59 0.89 1.23 1.29 1.13 0.97 0.81 0.70 0.73 0.79 0.74 0.58 0.46 0.46 0.48 0.44 0.40 0.42 0.47 0.46 0.41 0.37 0.34 0.32 0.30 0.30 0.30 0.32 0.36 0.39", "r²SCAN, half a hole": "0.00 0.00 0.00 0.00 0.01 0.04 0.08 0.16 0.27 0.34 0.39 0.51 0.75 1.02 1.20 1.31 1.23 0.98 0.89 1.01 1.07 0.90 0.69 0.61 0.63 0.61 0.55 0.55 0.59 0.59 0.53 0.47 0.43 0.40 0.37 0.36 0.34 0.35 0.38 0.40 0.43", "LAK, whole hole": "0.00 0.00 0.00 0.00 0.00 0.01 0.04 0.11 0.23 0.35 0.45 0.63 0.96 1.24 1.21 1.06 0.90 0.75 0.67 0.70 0.75 0.69 0.53 0.43 0.44 0.46 0.43 0.39 0.42 0.46 0.45 0.40 0.37 0.33 0.30 0.29 0.29 0.30 0.32 0.36 0.38"}, "peaks_in_eV_(and_Mb)": {"r²SCAN, whole hole": "534.8 (1.31), 538.1 (0.79), 542.7 (0.48)", "r²SCAN, half a hole": "535.6 (1.32), 537.9 (1.07), 542.3 (0.60)", "LAK, whole hole": "534.7 (1.26), 538.0 (0.75), 542.6 (0.47)"}, "edge_eV": {"r²SCAN, whole hole": 532.16, "r²SCAN, half a hole": 531.89, "LAK, whole hole": 532.07}, "mean_energy_eV": {"r²SCAN, whole hole": 538.52, "r²SCAN, half a hole": 538.75, "LAK, whole hole": 538.47}}, "change_from_the_perfect_film_eV": {"edge": {"r²SCAN, whole hole": -0.4, "r²SCAN, half a hole": -0.64, "LAK, whole hole": -0.38}, "mean energy": {"r²SCAN, whole hole": 0.01, "r²SCAN, half a hole": -0.11, "LAK, whole hole": 0.01}}, "run_times": ["r²SCAN ground state, with core levels and field gradients, in VASP, 2 runs (153 to 154 atoms): 401 to 414 s each on 16 vCPUs (Intel Xeon).", "r²SCAN single point with a core hole, and its absorption at that density, in VASP, 2 runs (153 to 154 atoms): 1,398 to 2,119 s each on 16 vCPUs (AMD EPYC, Intel Xeon).", "r²SCAN single point with half a core hole, and its absorption at that density, in VASP, 2 runs (153 to 154 atoms): 1,576 to 2,537 s each on 16 vCPUs (AMD EPYC, Intel Xeon).", "LAK single point with a core hole, and its absorption at that density, in VASP, 2 runs (153 to 154 atoms): 1,257 to 2,367 s each on 16 vCPUs (AMD EPYC, Intel Xeon).", "LAK ground state, with core levels and field gradients, in VASP, 2 runs (153 to 154 atoms): 661 to 978 s each on 16 vCPUs (AMD EPYC, Intel Xeon)."]}